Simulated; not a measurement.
{"formula": "HfTi6Mn2", "space_group": "C2/m", "property": "electric field gradients and quadrupole couplings", "method": {"name": "r²SCAN", "program": "dft", "known_error": "In our tests on 74 crystals, 83 quadrupole couplings of various elements lay typically 10% from the measured ones, and within 25% four times in five, though small ones can be far off."}, "notes": ["The gradients are for atoms at rest. Vzz is the tensor's principal value of largest size. A coupling is the size of eQVzz/h, for the isotope's tabulated quadrupole moment Q (Stone, IAEA, INDC(NDS)-0833, 2021). A site's number counts its element's sites in the structure's order.", "Spin–orbit coupling is left out, which can move the gradients at and beside Hf. In our tests it moved some heavy elements' by next to nothing, and Bi's in Bi₂Se₃ by over half."], "caution": "Some of these results are doubtful; see the notes after them.", "values": {"sites": {"Hf": {"Vzz_1e21_V_per_m2": -13.6, "asymmetry": 0.32, "isotope": "177Hf", "quadrupole_coupling_size_MHz": 1110, "highest_NQR_line_MHz": 235}, "Ti1": {"Vzz_1e21_V_per_m2": 2.02, "asymmetry": 0.33, "isotope": "49Ti", "quadrupole_coupling_size_MHz": 12.0, "highest_NQR_line_MHz": 2.55}, "Ti2": {"Vzz_1e21_V_per_m2": 3.3, "asymmetry": 0.01, "isotope": "49Ti", "quadrupole_coupling_size_MHz": 19.7, "highest_NQR_line_MHz": 4.22}, "Ti3": {"Vzz_1e21_V_per_m2": 1.05, "asymmetry": 0.54, "isotope": "49Ti", "quadrupole_coupling_size_MHz": 6.29, "highest_NQR_line_MHz": 1.31}, "Mn": {"Vzz_1e21_V_per_m2": 2.13, "asymmetry": 0.28, "Vzz_axis": "at 38° to its shortest bond (to Ti)", "isotope": "55Mn", "quadrupole_coupling_size_MHz": 17.0, "highest_NQR_line_MHz": 5.03}}}, "structure": {"cell": {"a": 10.237, "b": 3.063, "c": 9.7, "beta": 108.93}, "sites": [["Hf", "2a", 0, 0, 0], ["Ti", "4i", 0.0209, 0, 0.3224], ["Ti", "4i", 0.3079, 0, 0.1288], ["Ti", "4i", 0.3212, 0, 0.4249], ["Mn", "4i", 0.3333, 0, 0.7723]], "relaxed_in": "r²SCAN", "starting_structure": "a calculated one from the Alexandria database"}, "ground_state": {"method": "r²SCAN", "program": "dft", "energy_above_hull_meV_per_atom": 18, "magnetic_order": "none"}, "notes_on_the_results": {"notes": ["By Löwdin's projections, Mn's d orbitals hold 6.08 electrons, and dxy + dx²−y² − (dxz + dyz)/2 − dz² is 0.00, with z along the axis of Vzz. These counts move charge from anions to cations, so they compare only between sites with like neighbours, and to about 0.03 electron. A positive imbalance makes Vzz more positive, but uneven p orbitals, which aren't counted, often outweigh it.", "At Hf, Ti1, Ti2 and Ti3, a coarser mesh of k-points may change the gradient by up to a quarter, or by 0.04 × 10²¹ V/m² where it is small."]}, "run_times": {"this_property": ["r²SCAN single point with electric field gradients, 2 runs (9 atoms): 29 s (1,470 k-points) and 46 s (3,024 k-points) on 16 vCPUs (AMD EPYC).", "r²SCAN single point (9 atoms, 735 k-points): 21 s on 16 vCPUs (AMD EPYC).", "Together these used 26 vCPU-minutes."]}}